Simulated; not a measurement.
{"formula": "ScPtP", "space_group": "P-62m", "property": "band gap", "method": {"name": "HSE06, without phonons or spin–orbit coupling, but for the values that name the coupling", "program": "dft", "known_error": "In our tests HSE06 closed several narrow gaps, of up to 0.3 eV, and an optical one of 0.75 eV. A zero can also be false where the real crystal has a lower symmetry."}, "caution": "The crystal's structure or ground state is in some doubt; see the notes after the results.", "values": {"band_gap_eV": 0.0, "band_gap_with_spin_orbit_eV": 0.0}, "structure": {"cell": {"a": 6.571, "c": 3.824}, "sites": [["Sc", "3f", 0.4026, 0, 0], ["Pt", "3g", 0.7278, 0, 0.5], ["P", "1a", 0, 0, 0], ["P", "2d", "1/3", "2/3", 0.5]], "relaxed_in": "r²SCAN", "starting_structure": "a calculated one from the Open Quantum Materials Database"}, "ground_state": {"method": "r²SCAN", "program": "dft", "energy_above_hull_meV_per_atom": 21, "band_gap_eV": 0.0, "band_gap_with_spin_orbit_eV": 0.0, "magnetic_order": "none"}, "notes_on_the_results": {"notes": ["The valence and conduction bands overlap, by at least 0.27 eV.", "When HSE06 is made self-consistent with spin–orbit coupling, any gap is still under 0.05 eV.", "The remaining notes are on the crystal's structure and ground state.", "The crystal lies 21 meV per atom above another structure of this formula, one from the Materials Project in space group Pnma.", "Spin–orbit coupling takes the ground state's density of states at the Fermi level from 0.13 to 0.16 per eV per atom."]}, "run_times": {"this_property": ["HSE06 single point with band energies (9 atoms, 112 k-points, bands at 9 k-points): 40 s on 16 vCPUs (Intel Xeon).", "HSE06+SOC single point with band energies (9 atoms, 112 k-points, bands at 4 k-points): 5.4 min on 16 vCPUs (Intel Xeon).", "Together these used 97 vCPU-minutes."]}}